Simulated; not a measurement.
{"formula": "CsGd2CuSeS3", "space_group": "Cmcm", "property": "effective masses", "method": {"name": "r²SCAN+rVV10 without spin–orbit coupling or phonons, as the bare bands' conductivity masses, averaged over each edge's carriers at 300 K", "program": "The DFT code and BoltzTraP2 26.3.1", "known_error": "We have no test on magnets, whose masses depend strongly on the functional."}, "notes": ["A carrier's mass is the harmonic mean over directions.", "The distance to the next band is the least at one k-point, among the states within 0.1 eV of the edge.", "Spin–orbit coupling on its heavy atoms can change the masses markedly.", "The moments are held in their order, which a real crystal may have lost at 300 K. Another order, even of nearly the same energy, can halve or double a heavy mass.", "Coordinates of k are in the reciprocal axes of the conventional cell.", "The remaining notes are on the crystal's structure and ground state.", "The gap in r²SCAN+rVV10 is typically 20 to 30% too narrow, by our tests.", "r²SCAN+rVV10 can choose the wrong magnetic order, or give one to a crystal that really has none."], "structure": {"cell": {"a": 4.064, "b": 14.26, "c": 13.893}, "sites": [["Cs", "4c", 0, 0.1014, 0.25], ["Gd", "8f", 0, 0.3608, 0.0624], ["Cu", "4c", 0, 0.829, 0.25], ["Se", "4a", 0, 0, 0], ["S", "4c", 0, 0.4129, 0.25], ["S", "8f", 0, 0.2588, 0.6084]], "relaxed_in": "r²SCAN+rVV10", "starting_structure": "a calculated one from the Open Quantum Materials Database"}, "values": {"electron_mass_mₑ": 0.67, "electron_masses_by_direction_mₑ": {"along a": 0.33, "along b": 0.99, "along c": 2.0}, "electron_density_of_states_mass_mₑ": 0.84, "effective_density_of_conduction_states_at_300_K_per_cm3": 1.9e+19, "conduction_bottom_at": "zone-boundary point k = (0, 1, 0)", "distance_to_the_next_conduction_band_of_its_spin_eV": 0.0, "hole_mass_mₑ": 2.5, "hole_masses_by_direction_mₑ": {"along a": 1.3, "along c": 3.4, "along b": 8.4}, "hole_density_of_states_mass_mₑ": 4.0, "effective_density_of_valence_states_at_300_K_per_cm3": 2e+20, "valence_top_at": "near k = (0, 1, 0.39)", "distance_to_the_next_valence_band_of_its_spin_eV": 0.0}, "ground_state": {"method": "r²SCAN+rVV10", "program": "dft", "energy_above_hull_meV_per_atom": 0, "magnetic_order": "antiferromagnetic"}, "run_times": {"this_property": ["r²SCAN+rVV10 single point with band energies, 6 runs (16 atoms, 96 k-points, spin-polarised): from 50 s (bands at 12 k-points) to 4.3 min (bands at 320 k-points) on 16 vCPUs (Intel Xeon), summing to 16 min.", "BoltzTraP2, band interpolation and Boltzmann transport (16 atoms, 14 bands, 387 irreducible k-points): 22 s on 4 vCPUs (AMD EPYC).", "Together these used 4.3 vCPU-hours."]}}